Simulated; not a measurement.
{"formula": "CuUCl6", "space_group": "C2/m", "property": "band gap", "method": {"name": "HSE06, without phonons or spin–orbit coupling", "program": "dft", "known_error": "We have no test on such magnets, and in our tests on four magnetic dioxides of actinides HSE06 missed the measured gap by 0.3 eV on average."}, "notes": ["The least direct gap is taken within one spin.", "HSE06's band edges were sought on its k-mesh, at points where the ground state's bands lie at or near their edges, and where its own levels pointed to a narrower gap. So a place that symmetry doesn't fix is usually taken from those bands, and is only rough.", "Spin–orbit coupling, which is left out, splits a partly filled f shell, and may change this gap markedly.", "Coordinates of k are in the reciprocal axes of the conventional cell.", "The remaining notes are on the crystal's structure and ground state.", "r²SCAN binds monovalent Cu in halides too weakly against divalent Cu and the metal, by 0.3 to 0.5 eV for each Cu atom in our tests against measurement. So it makes the real CuCl, CuBr and CuI unstable, and halides with less Cu too stable.", "A partly filled 5f shell has several states in r²SCAN, and a calculation can end in one that is up to 0.1 eV per atom above the lowest, with another gap and another ranking of the magnetic orders. In our tests against measurement, r²SCAN bound uranium's fluorides and chlorides too strongly, by 0.06 to 0.24 eV per atom, and most at its highest valences.", "The ground state's moments on uranium are the spins alone, without the orbital moments that spin–orbit coupling brings. The real moments on uranium, and their order, may be quite different, or they may vanish.", "r²SCAN puts the filled 5f levels of uranium too high and the empty ones too low, so the real gap may be much wider than r²SCAN's, as it was by 1.5 to 2 eV in our tests of three dioxides.", "r²SCAN+rVV10 can choose the wrong magnetic order, or give one to a crystal that really has none."], "caution": "The crystal's structure or ground state is in some doubt; see the notes after the results.", "values": {"band_gap_eV": 1.6, "gap_type": "indirect", "valence_top_at": "zone-boundary point k = (0, 1, 0)", "conduction_bottom_at": "near k = (0.45, 0, −0.54)", "least_direct_gap_eV": 1.64, "least_direct_gap_at": "near k = (0.48, 0, −0.52)", "band_gap_with_spin_orbit_eV": null}, "structure": {"cell": {"a": 6.2, "b": 11.037, "c": 6.201, "beta": 110.31}, "sites": [["Cu", "2a", 0, 0, 0], ["U", "2d", 0, 0.5, 0.5], ["Cl", "4i", 0.2522, 0, 0.7482], ["Cl", "8j", 0.2403, 0.1608, 0.2407]], "relaxed_in": "r²SCAN+rVV10", "starting_structure": "a calculated one from the Alexandria database"}, "ground_state": {"method": "r²SCAN+rVV10", "program": "dft", "energy_above_hull_meV_per_atom": 19, "band_gap_eV": 0.48, "band_gap_with_spin_orbit_eV": 0.42, "magnetic_order": "ferromagnetic", "kind_of_order_is_decided_in_this_method": false}, "notes_on_the_results": {"notes": ["Both edges belong to the majority spin.", "HSE06 with spin–orbit coupling isn't set up here for magnets. The change that the coupling makes in r²SCAN+rVV10 would leave a gap of 1.54 eV, but what it does to this partly filled shell there needn't hold in HSE06.", "The remaining notes are on the crystal's structure and ground state.", "Another structure of this formula, one built by analogy with a form of RbUCl₆, in space group Cm, lies 18 meV per atom below the crystal.", "The magnetic order is undecided, since the lowest states are too close to rank with confidence."]}, "run_times": {"this_property": ["HSE06 single point with band energies, 2 runs (8 atoms, 36 k-points, bands at 7 k-points, spin-polarised): 2.2 to 3.1 min each on 16 vCPUs (AMD EPYC).", "PBEsol+U single point, 2 runs (8 atoms, 18 k-points, spin-polarised): 6 to 8 s each on 4 vCPUs (AMD EPYC).", "PBEsol+U search for the lowest filling of the orbitals (8 atoms, 18 k-points, spin-polarised, light settings): 49 s on 4 vCPUs (AMD EPYC).", "Together these used 89 vCPU-minutes."]}}